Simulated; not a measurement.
{"material": "YPdGa2", "space_group": "Cmcm (63)", "method": "Plane-wave PAW DFT in our DFT code, on a perfect, fully ordered crystal, which may really be disordered, or stable only at another pressure or temperature. The main method, r²SCAN, relaxed it at 0 K within its space group, and searched its primitive cell for a lower electronic or magnetic state. Its Fermi surface is in r²SCAN, PBEsol, LAK (the meta-GGA of Lebeda, Aschebrock and Kümmel), HSE06 and r²SCAN with spin–orbit coupling, all from that structure and any moments, with no further search. Spin–orbit coupling is left out unless it's named. The interpolated bands were cut into sheets at a row of energies, for a thermal mean at 295 K, and Chambers's formula was summed over the electrons' semiclassical orbits on them, without magnetic breakdown. Except in any section on phonons, the scattering isn't calculated. Every state is assumed to have either the same mean free path λ or the same relaxation time, whose size then cancels from the weak-field Hall coefficient. In r²SCAN with spin–orbit coupling the sheets are the program's coarser ones, since the run with the usual ones failed. The Hall tensors for assumed scattering in r²SCAN with spin–orbit coupling, at 295 K, and any bands' parts of them, come instead from further runs, in which our own code summed the weak-field limit of Chambers's formula over the sheets' triangles, with no orbits. Those sheets were cut at the usual accuracy, though in r²SCAN with spin–orbit coupling without the program's optional refinement.", "definitions": "The Hall tensor R is that of E = (R B) × J, and is negative for electrons. Its mean is a third of its trace. The Hall density is 1/|eR|, from that mean, and counts the carriers only for a single round pocket. ρλ is the resistivity times an equal path, and its mean is that of the mean conductivity. The Hall mobility is the size of the mean R over the mean resistivity, so in an anisotropic metal it mixes directions. It's left out where the anisotropy is extreme, or puts it above the mobility for every choice of axes. The ballistic conductance is per area of the named plane. x lies along a, y in the plane of a and b, and z at right angles to both.", "tests": "Our tests, as shares of a Hall tensor's largest component (or of 0.5e-10 m³/C, if that is more), for assumed scattering: in the main method, finer meshes and sheets moved about 4,000 metals' tensors at 0 K by a median 0.3%, about one in 100 by over 10%, and the worst by 56%. Our own sum over the triangles stands in for the orbits where the usual sheets failed, where ρλ differs over tenfold between directions, or where the tensors at 0 and 295 K lie very far apart. In PBEsol, VASP with BoltzTraP2 repeated 131 cells of up to 8 atoms within a median 2.5% for equal paths and 5% for equal times, though a tenth were over about 20% off, and the worst 73%. The finer settings moved the mean transverse magnetoresistance at 100 T nm by a median 0.3% of itself and up to 20%, where it's over 0.001%. HSE06's k-mesh is twice as coarse as the others', and neither it nor the phonons' meshes were tested.", "lab_check": "Our Hall coefficients missed their lab check, which was fixed beforehand for equal paths. In 15 nonmagnetic compounds at room temperature, two of them silicides and none an aluminide, the main method's differed from the measured ones by a median 59%, with one sign wrong, and 5 of 14 elements' signs were wrong too. For equal times the compounds' differed by 57%, with no sign wrong. With the phonons' own scattering they differed by 39%, with no sign wrong, in the 14 that gave a value. Most of the measurements are of films or were read off figures, and three doubtful ones were left out. Other studies of three of our worst misses, which we looked for only afterwards, differ from those used by up to tenfold and lie nearer to ours, so these figures may overstate our errors up to twofold.", "doubts": ["Some of these results are doubtful; see the notes after them."], "with_the_phonons'_scattering": "Its phonons weren't calculated, so its stability is unchecked too.", "Hall_coefficient_at_295_K_for_assumed_scattering_1e-10_m3_C": {"r²SCAN": {"equal_mean_free_paths": {"field along a": 3.18, "field along b": 5.79, "field along c": 3.56, "mean": 4.18}, "equal_relaxation_times": {"field along a": 2.9, "field along b": 6.87, "field along c": 4.68, "mean": 4.82}}, "PBEsol": {"equal_mean_free_paths": {"field along a": 3.34, "field along b": 6.59, "field along c": 3.57, "mean": 4.5}, "equal_relaxation_times": {"field along a": 2.16, "field along b": 7.66, "field along c": 4.67, "mean": 4.83}}, "LAK": {"equal_mean_free_paths": {"field along a": 3.18, "field along b": 5.6, "field along c": 3.57, "mean": 4.12}, "equal_relaxation_times": {"field along a": 2.88, "field along b": 6.39, "field along c": 4.59, "mean": 4.62}}, "HSE06": {"equal_mean_free_paths": {"field along a": 3.2, "field along b": 5.47, "field along c": 3.57, "mean": 4.08}, "equal_relaxation_times": {"field along a": 3.02, "field along b": 6.25, "field along c": 4.5, "mean": 4.59}}, "r²SCAN with spin–orbit coupling": {"equal_mean_free_paths": {"field along a": 3.22, "field along b": 5.71, "field along c": 3.58, "mean": 4.17}, "equal_relaxation_times": {"field along a": 2.72, "field along b": 6.62, "field along c": 4.63, "mean": 4.66}}}, "its_mean_for_equal_paths": {"sign": "All 5 methods with a value have it positive, though they share that assumption.", "range_across_methods_1e-10_m3_C": 0.42, "as_percent_of_their_mean_size": 10.0}, "from_that_mean": {"r²SCAN": {"sign": "as of holes", "Hall_density_1e22_per_cm3": 1.49, "Hall_density_per_atom": 0.274, "Hall_mobility_for_each_nm_of_path_cm2_V_s": 2.64}, "PBEsol": {"sign": "as of holes", "Hall_density_1e22_per_cm3": 1.39, "Hall_density_per_atom": 0.254, "Hall_mobility_for_each_nm_of_path_cm2_V_s": 2.84}, "LAK": {"sign": "as of holes", "Hall_density_1e22_per_cm3": 1.52, "Hall_density_per_atom": 0.278, "Hall_mobility_for_each_nm_of_path_cm2_V_s": 2.6}, "HSE06": {"sign": "as of holes", "Hall_density_1e22_per_cm3": 1.53, "Hall_density_per_atom": 0.28, "Hall_mobility_for_each_nm_of_path_cm2_V_s": 2.57}, "r²SCAN with spin–orbit coupling": {"sign": "as of holes", "Hall_density_1e22_per_cm3": 1.5, "Hall_density_per_atom": 0.274, "Hall_mobility_for_each_nm_of_path_cm2_V_s": 2.61}}, "by_band_in_r²SCAN_for_equal_paths": {"about": "The bands near the Fermi level, upwards in energy, but for those with next to no part. Two that a screw axis sticks together on a face of the zone count as one.", "bands": [{"percent_of_the_conductivity": 32.9, "part_of_the_mean_Hall_coefficient_1e-10_m3_C": 3.21}, {"percent_of_the_conductivity": 67.1, "part_of_the_mean_Hall_coefficient_1e-10_m3_C": 0.963}]}, "magnetoresistance": {"about": "The rise of the resistivity in a field, in % and to no finer than 0.001, for equal paths. It depends only on the field times the path. A mean is over fields and currents along x, y and z. These values have no lab check.", "transverse_mean": {"r²SCAN": {"100 T nm": 0.76, "1000 T nm": 25.0}, "PBEsol": {"100 T nm": 0.86, "1000 T nm": 27.0}, "LAK": {"100 T nm": 0.74, "1000 T nm": 24.0}, "HSE06": {"100 T nm": 0.74, "1000 T nm": 24.0}, "r²SCAN with spin–orbit coupling": {"100 T nm": 1.3, "1000 T nm": 31.0}}, "longitudinal_mean": {"r²SCAN": {"100 T nm": 0.29, "1000 T nm": 8.8}, "PBEsol": {"100 T nm": 0.34, "1000 T nm": 10.0}, "LAK": {"100 T nm": 0.27, "1000 T nm": 8.4}, "HSE06": {"100 T nm": 0.27, "1000 T nm": 8.4}, "r²SCAN with spin–orbit coupling": {"100 T nm": 0.27, "1000 T nm": 8.0}}, "in_r²SCAN_at_100_T_nm": {"field along x": {"current along x": 0.12, "current along y": 0.99, "current along z": 1.2}, "field along y": {"current along x": 0.42, "current along y": 0.34, "current along z": 1.0}, "field along z": {"current along x": 0.17, "current along y": 0.75, "current along z": 0.4}}}, "Fermi_surface": {"r²SCAN": {"rho_lambda_1e-16_ohm_m2": {"along a": 14.0, "along b": 17.6, "along c": 16.4, "mean": 15.8}, "mean_speed_1e5_m_s": 6.31, "ballistic_conductance_1e15_S_m2": {"(001)": 0.449, "(100)": 0.51, "(010)": 0.429, "(110)": 0.497, "(101)": 0.502, "(011)": 0.472, "(111)": 0.495}}, "PBEsol": {"rho_lambda_1e-16_ohm_m2": {"along a": 13.9, "along b": 17.2, "along c": 16.7, "mean": 15.8}, "mean_speed_1e5_m_s": 5.78, "ballistic_conductance_1e15_S_m2": {"(001)": 0.444, "(100)": 0.514, "(010)": 0.436, "(110)": 0.501, "(101)": 0.501, "(011)": 0.471, "(111)": 0.495}}, "LAK": {"rho_lambda_1e-16_ohm_m2": {"along a": 14.2, "along b": 17.6, "along c": 16.1, "mean": 15.8}, "mean_speed_1e5_m_s": 6.44, "ballistic_conductance_1e15_S_m2": {"(001)": 0.454, "(100)": 0.505, "(010)": 0.428, "(110)": 0.493, "(101)": 0.5, "(011)": 0.476, "(111)": 0.495}}, "HSE06": {"rho_lambda_1e-16_ohm_m2": {"along a": 14.4, "along b": 17.5, "along c": 16.0, "mean": 15.8}, "mean_speed_1e5_m_s": 7.23, "ballistic_conductance_1e15_S_m2": {"(001)": 0.455, "(100)": 0.501, "(010)": 0.43, "(110)": 0.489, "(101)": 0.499, "(011)": 0.477, "(111)": 0.493}}, "r²SCAN with spin–orbit coupling": {"rho_lambda_1e-16_ohm_m2": {"along a": 13.9, "along b": 17.7, "along c": 16.8, "mean": 16.0}, "mean_speed_1e5_m_s": 6.23, "ballistic_conductance_1e15_S_m2": {"(001)": 0.438, "(100)": 0.509, "(010)": 0.425, "(110)": 0.496, "(101)": 0.5, "(011)": 0.465, "(111)": 0.493}}}, "at_0_K": {"Hall_coefficient_1e-10_m3_C": {"r²SCAN": {"equal_mean_free_paths": {"field along a": 3.18, "field along b": 5.6, "field along c": 3.5, "mean": 4.09}, "equal_relaxation_times": {"field along a": 3.16, "field along b": 7.03, "field along c": 4.68, "mean": 4.96}}}, "largest_change_of_a_component_with_finer_meshes_and_sheets_in_r²SCAN": {"equal_mean_free_paths": {"1e-10_m3_C": 0.004, "percent_of_the_largest_component": 0.1}, "equal_relaxation_times": {"1e-10_m3_C": 0.004, "percent_of_the_largest_component": 0.1}}}, "copper_calculated_likewise": {"Hall_coefficient_at_295_K_1e-10_m3_C": {"with_the_phonons'_scattering": {"r²SCAN": -0.399, "PBEsol": -0.389, "RPBE": -0.477}, "equal_mean_free_paths": {"r²SCAN": -0.357, "PBEsol": -0.358, "LAK": -0.35, "HSE06": -0.375}, "equal_relaxation_times": {"r²SCAN": -0.452, "PBEsol": -0.453, "LAK": -0.444, "HSE06": -0.472}}, "transverse_magnetoresistance_at_100_T_nm_percent": {"r²SCAN": 0.027, "PBEsol": 0.027, "LAK": 0.027, "HSE06": 0.028}}, "structure_in_r²SCAN": {"conventional_cell": {"lengths_A": [4.4088, 10.1106, 6.5769], "angles_deg": [90.0, 90.0, 90.0]}, "primitive_vectors_A": [[2.2044, -5.0553, 0.0], [2.2044, 5.0553, 0.0], [0.0, 0.0, 6.5769]], "fractional_sites": [["Y", 0.9114, 0.0886, 0.25], ["Y", 0.0886, 0.9114, 0.75], ["Pd", 0.2011, 0.7989, 0.25], ["Pd", 0.7989, 0.2011, 0.75], ["Ga", 0.6274, 0.3726, 0.0549], ["Ga", 0.3726, 0.6274, 0.5549], ["Ga", 0.6274, 0.3726, 0.4451], ["Ga", 0.3726, 0.6274, 0.9451]]}, "notes_on_the_results": {"doubts": ["In HSE06 the program warned of a possible lower state, with a gap or unpaired spins, though true metals can get that warning too. None was searched for."]}, "run_times": ["r²SCAN relaxation of the crystal, with a search for lower electronic states, in our DFT code (8 atoms): 250 s on 32 vCPUs (Intel Xeon).", "r²SCAN Fermi sheets at 295 K, with their orbits in a magnetic field, in our DFT code (8 atoms): 221 s on 16 vCPUs (AMD EPYC).", "r²SCAN Fermi sheets at 0 K, with their orbits in a magnetic field, in our DFT code, 2 runs (8 atoms): 79 to 85 s each on 16 vCPUs (Intel Xeon).", "PBEsol Fermi sheets at 295 K, with their orbits in a magnetic field, in our DFT code (8 atoms): 107 s on 16 vCPUs (AMD EPYC).", "LAK Fermi sheets at 295 K, with their orbits in a magnetic field, in our DFT code (8 atoms): 125 s on 16 vCPUs (AMD EPYC).", "HSE06 Fermi sheets at 295 K, with their orbits in a magnetic field, in our DFT code (8 atoms): 194 s on 16 vCPUs (AMD EPYC).", "r²SCAN with spin–orbit coupling Fermi sheets at 295 K, with their orbits in a magnetic field, in our DFT code, in which at least one calculation stopped for want of memory: 404 s on 16 vCPUs (Intel Xeon).", "r²SCAN with spin–orbit coupling Fermi sheets at 295 K, with their orbits in a magnetic field, in our DFT code (8 atoms): 147 s on 16 vCPUs (Intel Xeon).", "r²SCAN with spin–orbit coupling Fermi sheets at 295 K, for the sum over their triangles, in our DFT code (8 atoms): 130 s on 16 vCPUs (Intel Xeon)."]}